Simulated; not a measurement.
{"formula": "TaNb2Sn", "space_group": "P4/mmm", "property": "Mössbauer parameters", "of": {"nucleus": "119Sn"}, "method": {"name": "r²SCAN", "program": "dft", "known_error": "In our tests its isomer shifts missed 27 measured ones by 0.12 mm/s on average, and its splittings were typically a quarter off, and too large for tin(II)."}, "notes": ["The parameters are for atoms at rest. Velocities are for the γ ray of 23.87 keV. The splitting has the sign of eQVzz, for the excited level's tabulated quadrupole moment Q of −132 mb (Stone, IAEA, INDC(NDS)-0833, 2021).", "The isomer shift is against CaSnO₃ or SnO₂, from the density at the nucleus by a straight line that is fitted to the measured shifts of 27 sites. How well it ranks similar crystals hasn't been tested.", "Spin–orbit coupling is left out, which can move the gradients at and beside Ta and Sn. In our tests it moved some heavy elements' by next to nothing, and Bi's in Bi₂Se₃ by over half."], "caution": "The crystal's structure or ground state is in some doubt; see the notes after the results.", "structure": {"cell": {"a": 3.499, "c": 6.136}, "sites": [["Ta", "1a", 0, 0, 0], ["Nb", "2h", 0.5, 0.5, 0.2418], ["Sn", "1b", 0, 0, 0.5]], "relaxed_in": "r²SCAN", "starting_structure": "a calculated one from the Alexandria database"}, "values": {"sites": {"Sn": {"isomer_shift_mm_per_s": 1.5, "quadrupole_splitting_mm_per_s": 0.23, "Vzz_1e21_V_per_m2": -2.8, "asymmetry": 0, "Vzz_axis": "along c (towards a neighbouring Ta)"}}}, "ground_state": {"method": "r²SCAN", "program": "dft", "energy_above_hull_meV_per_atom": 58, "magnetic_order": "none"}, "notes_on_the_results": {"notes": ["By Löwdin's projections, Sn's valence shell holds 1.22 s and 2.98 p electrons, of which the p orbital along the axis of Vzz holds 1.03 electrons, and the two across it 0.97 each on average. These counts move charge from anions to cations, so they compare only between sites with like neighbours, and to about 0.03 electron. In our tests an imbalance of under 0.2 electron followed the gradient poorly. In a few test crystals an s electron was worth about +3.6 mm/s of shift, and a p electron −0.4.", "The remaining notes are on the crystal's structure and ground state.", "The crystal lies 58 meV per atom above another structure of this formula, one from OQMD in space group P4_2/mmc."]}, "run_times": {"this_property": ["r²SCAN single point with electric field gradients (4 atoms, 13,312 k-points): 11 s on 16 vCPUs (Intel Xeon).", "r²SCAN single point with electric field gradients (4 atoms, 5,202 k-points): 22 s on 4 vCPUs (Intel Xeon).", "r²SCAN single point (4 atoms, 2,744 k-points): 28 s on 4 vCPUs (Intel Xeon).", "Together these used 6.3 vCPU-minutes."]}}